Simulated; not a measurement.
{"formula": "ScHf3Rh4", "space_group": "Pmmm", "property": "Bader charges", "method": {"name": "r²SCAN, with Bader's analysis of the density", "program": "our DFT code", "known_error": "In our tests on over 100 crystals, our DFT code's and VASP's mean charges of an element differed by 0.01 e in the median, and by about 0.3 e at most, in perchlorates, where our DFT code's match a calculation with all the electrons."}, "notes": ["Sites are numbered by element in the order of the structure's list, and are given only where an element's atoms differ by 0.05 e or more.", "A Bader charge is not an oxidation state: in a salt it's usually smaller, and in an alloy it also counts how the atoms share the space.", "Our own script averages the atoms' charges, and gives any maximum of the density on a bond between two like atoms of a non-metal or metalloid to those atoms.", "Electrons between the atoms, as in an electride, count as an atom's unless the density has a maximum there.", "The values leave out spin–orbit coupling."], "structure": {"cell": {"a": 3.138, "b": 4.669, "c": 9.351}, "sites": [["Sc", "1a", 0, 0, 0], ["Hf", "1c", 0, 0, 0.5], ["Hf", "2r", 0, 0.5, 0.2462], ["Rh", "1f", 0.5, 0.5, 0], ["Rh", "1h", 0.5, 0.5, 0.5], ["Rh", "2s", 0.5, 0, 0.2575]], "relaxed_in": "r²SCAN", "starting_structure": "a calculated one from the Alexandria database"}, "values": {"mean_charges_e": {"Sc": 1.58, "Hf": 1.62, "Rh": -1.61}, "charges_of_unlike_sites_e": {"Rh1": -1.67, "Rh2": -1.56, "Rh3": -1.61}, "mean_basin_volumes_Å3": {"Sc": 10.4, "Hf": 13.2, "Rh": 21.7}}, "ground_state": {"method": "r²SCAN", "program": "our DFT code", "energy_above_hull_meV_per_atom": 43, "magnetic_order": "none"}, "run_times": {"this_property": ["Our DFT code, r²SCAN single point with Bader charges (8 atoms, 640 k-points): 43 s on 4 vCPUs (AMD EPYC)."]}}